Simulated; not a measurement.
{"formula": "BaMgHF3", "space_group": "Cmcm", "property": "refractive index and optical absorption", "method": {"name": "r²SCAN by independent particles, moved to HSE06's gap, without excitons, local fields, phonons or spin–orbit coupling", "program": "dft", "known_error": "In our tests on 54 crystals with direct gaps over 1.2 eV, it missed the refractive index measured below the gap by 3% on average, while Abbe numbers were about a quarter too high, and absorption near the edge was often only half the measured."}, "notes": ["The onsets rest on HSE06's gap, which is too narrow in such halides, and leave out excitons, which lower a real edge and so take back part of that error. In our tests on five, that gap lay from 1.5 eV under the measured edge of absorption to 0.3 above it.", "Coordinates of k are in the reciprocal axes of the conventional cell.", "The remaining notes are on the crystal's structure and ground state.", "The gap of a halide in r²SCAN is typically 25 to 35% too narrow, by our tests."], "values": {"refractive_index_at_long_wavelengths": 1.58, "electronic_permittivity": 2.49, "refractive_index_at_589_nm": 1.59, "refractive_index_at_589_nm_by_polarisation": {"along a": 1.59, "along b": 1.57, "along c": 1.62}, "birefringence_at_long_wavelengths": 0.042, "birefringence_at_589_nm": 0.048, "abbe_number": 53, "onset_of_direct_absorption_at_1_per_μm_eV": 6.2, "onset_above_band_gap_eV": 0.14, "onset_of_direct_absorption_at_10_per_μm_eV": 6.21, "direct_absorption_at_589_nm_per_μm": 0, "efficiency_of_an_ideal_solar_cell_0.5_μm_thick_by_direct_absorption_percent": 0.0}, "structure": {"cell": {"a": 4.179, "b": 14.165, "c": 5.725}, "sites": [["Ba", "4c", 0, 0.355, 0.25], ["Mg", "4c", 0, 0.0875, 0.25], ["H", "4a", 0, 0, 0], ["F", "4c", 0, 0.5819, 0.25], ["F", "8f", 0, 0.1854, 0.0129]], "relaxed_in": "r²SCAN", "starting_structure": "a calculated one, made by putting other elements into a structure from the Materials Project or the Crystallography Open Database and relaxing it with the learned potential PET-OMat"}, "ground_state": {"method": "r²SCAN", "program": "dft", "energy_above_hull_meV_per_atom": 23, "magnetic_order": "none"}, "notes_on_the_results": {"notes": ["Every transition is moved up by 0.71 eV, which makes the least direct gap 6.20 eV, as in HSE06. The band gap in HSE06 is 6.06 eV, and without phonons nothing is absorbed between the two.", "The transition across r²SCAN's least direct gap, at a point near k = (0.22, 1, 0), is allowed: its Kane energy 2|p|²/m is 2.94 eV, as a mean over polarisations (0.00 along a, 0.00 along b and 8.8 along c).", "Some polarisation reaches 1 per μm at 6.20 eV, and at 7.57 eV all of them do, a spread of 1.38 eV. By axis, it is first reached at 7.57 eV along a, 6.99 eV along b and 6.20 eV along c.", "Up to 13 eV, the mean ε₂, smoothed by 0.1 eV, has peaks of 1.6 at 6.4 eV, 2.4 at 8.1 eV and 2.8 at 11.9 eV."]}, "run_times": {"this_property": ["HSE06 single point with band energies (12 atoms, 36 k-points, bands at 2 k-points): 10 s on 16 vCPUs (Intel Xeon).", "r²SCAN single point with independent-particle optics (12 atoms, 120 k-points, 60-point k-mesh for the optics, 89 bands, k·p interpolation between the k-points): 39 s on 4 vCPUs (Intel Xeon).", "r²SCAN single point with independent-particle optics (12 atoms, 120 k-points, 1 k-point for the optics, 34 empty bands): 15 s on 4 vCPUs (Intel Xeon).", "Together these used 6.3 vCPU-minutes."]}}